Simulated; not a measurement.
{"formula": "Ta3Nb3Sb2", "space_group": "Pmm2", "property": "optical response and colour of a metal", "method": {"name": "r²SCAN", "program": "dft", "known_error": "In our tests on 21 metals, its reflectance near 633 nm missed the measured one by 4 percentage points in the median, but by 19 to 28 in copper, TiN and AuAl₂, and in an earlier test by 38 in VN."}, "notes": ["The spectrum is that of independent particles, without local fields or spin–orbit coupling. The free electrons' damping isn't calculated, but taken as 0.1 eV. The transitions between bands are smeared by 0.1 eV, and their lifetimes, which would smooth peaks and dips, are left out.", "A reflectance is a flat surface's at normal incidence, and the colour is that of its mirror reflection in daylight. They and ε are means over polarisations. The film is free-standing and has that mean ε, and the sunlight is AM1.5G. The sphere is far smaller than the wavelength, and a value for a range is a mean over photon energy. The dip is the lowest clear local minimum from 390 to 750 nm, and its place is only rough.", "The lowest plasmon is taken as the first energy at which ε₁ rises through zero with an ε₂ under 2, or under 5 if that zero is sharp. The strongest peak of energy loss can lie far higher. Over 8 eV ε₁ often grazes zero, so the plasmon can be many eV wide, and another zero could have counted. Its energy hasn't been tested against measurement."], "structure": {"cell": {"a": 5.26, "b": 5.288, "c": 5.276}, "sites": [["Ta", "1a", 0, 0, 0], ["Ta", "2h", 0.5, 0.2496, 0.2474], ["Nb", "1a", 0, 0, 0.4986], ["Nb", "2f", 0.2503, 0.5, 0.7502], ["Sb", "1b", 0, 0.5, 0.2497], ["Sb", "1c", 0.5, 0, 0.7478]], "relaxed_in": "r²SCAN", "starting_structure": "a calculated one from the Open Quantum Materials Database"}, "values": {"unscreened_plasma_energy_of_free_electrons_eV": 2.47, "polarisation_of_plasmon_and_onset": "none, as they are those of the mean ε", "lowest_plasmon_eV": 20.39, "interband_onset_eV": null, "reflectance_percent": {"450 nm": 57, "550 nm": 55, "633 nm": 54, "650 nm": 55}, "permittivity_at_633_nm": {"ε1": 6.3, "ε2": 25}, "dip_in_reflectance": {"wavelength_nm": 610, "reflectance_percent": 54}, "interband_ε2": {"0.5 eV": 84, "0.75 eV": 55, "1 eV": 40, "1.25 eV": 33, "1.5 eV": 35, "2 eV": 25, "3 eV": 21, "5 eV": 12}, "colour_CIELAB": {"L*": 79, "a*": -2, "b*": -1, "C*": 2}, "sunlight_absorbed_by_an_opaque_piece_percent": 41, "daylight_through_a_10_nm_film_percent": 16, "width_of_hyperbolic_range_eV": 0.0, "absorption_of_a_small_sphere_in_water_um2_per_um3": {"400 to 700 nm": 9.8, "700 to 1350 nm": 3.8}, "mean_interband_ε2_from_800_to_2500_nm": 46}, "ground_state": {"method": "r²SCAN", "program": "dft", "energy_above_hull_meV_per_atom": 1, "magnetic_order": "none"}, "notes_on_the_results": {"notes": ["The free electrons' plasma energy is 2.47 eV (2.5 along a, 2.4 along b and 2.4 along c). The mean ε₁ first rises through zero at 0.27 eV, but with an ε₂ of 162 that is too damped to count as a plasmon. The lowest zero that is sharp, or has little loss, is the plasmon at 20.39 eV.", "The mean ε₂ of the transitions between bands is already over 1 at 0.3 eV, the lowest energy that is looked at, so no onset is given. A clear window, in which it stays under 1 just above the plasmon, is looked for only where the plasmon lies under 5 eV.", "At 633 nm, depending on the polarisation, it reflects 55% along a, 53% along b and 54% along c, a contrast of 2 points.", "The absorption of a small sphere of it in water has no strong, clear peak between 0.5 and 5 eV, but rises to 46 μm² per μm³ by 5 eV. The sphere's plasmon needs ε₁ near −3.5 and a small ε₂.", "From 0.3 eV, the lowest energy that is looked at, to 0.84 eV, ε₁ is negative for one polarisation and positive for another, and that is the widest of several such stretches. But to count as hyperbolic it has to be larger in size than ε₂ in both, and no such range is 0.05 eV wide. Within that stretch it comes nearest at 0.55 eV, where ε is −7.3 + 81i along a, 5.9 + 80i along b and 1.7 + 81i along c."]}, "run_times": {"this_property": ["r²SCAN single point with independent-particle optics (8 atoms, 392 k-points, 196-point k-mesh for the optics, 130 bands, k·p interpolation between the k-points): 2.3 min on 4 vCPUs (AMD EPYC)."]}}